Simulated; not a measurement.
{"material": "amorphous BGaO₃ on GaN", "family": "amorphous insulators on GaN and silicon carbide", "design": {"channel": "GaN", "host": "B", "guest": "Ga", "share": 0.5, "nitrogen": 0}, "what": "one cell of amorphous BGaO₃", "formula": "Ga25B25O75", "method": "Quenched from the melt with the learned potential PET-MAD, which also gave the vibrations, and relaxed with its cell in r²SCAN (our DFT code). The gap with vibrations is from one snapshot, so its difference from the gap at rest is noisy. A gap is at Γ. It passes over one filled level for every 20 anions, and up to as many empty ones that are spread over fewer than ten atoms. The optical permittivity is from r²SCAN in VASP.", "check_against_measurements": {"summary": "Barriers for holes were compared with 18 photoemission values from three groups, mostly of simple oxides on GaN. A change of insulator within one group's values was 0.63 eV off, against 1.03 eV for predicting no change, but among the metal oxides alone it was hardly better than predicting no change. Barriers for electrons failed the same check (1.6 eV off, no better than no change), and oxynitrides, the interface's own dipole and the other properties are unchecked.", "properties": {"barrier for holes": {"bar": "missed, with an error in a change of 0.63 eV, where 0.5 was allowed and predicting no change gives 1.03", "least_change_taken_as_resolved": "0.65 eV"}}, "failed": {"barrier for electrons": "an error in a change of 1.63 eV, against a bar of 0.50 and 1.60 for predicting no change"}}, "known_limit": "Against 12 measured cases on GaN and SiC, ten of this method's conduction edges were within about 0.8 eV, as often high as low. MgO's was about 3 eV too low, and that of an oxide of Al and Ti 1.5 eV too high. So a change in the barrier for electrons between insulators was no better than predicting none.", "caveats": ["By our own rule, a cell is partly crystallised if its cations' strongest Bragg peak is over half a perfect crystal's. Glassy ones have 0.15 to 0.4 of it, and some lie between.", "The hybrid's gaps of these glasses can miss those of real films by about 2 eV either way. Silica's is 9.9 eV against a measured 8.9 (Afanas'ev and Stesmans, 2000), and MgO's barriers on GaN are 2.3 eV for holes and 0.1 for electrons, against a measured 1.2 and 2.8 (Supardan and colleagues, 2019)."], "quench_ps": 13.8, "partly_crystallised": false, "density_g_cm3": 3.168, "optical_permittivity_zz": 2.507, "gap_ev": {"r2scan": 3.862, "hse06": 5.052, "dielectric_dependent_pbe0": 7.345, "dielectric_dependent_pbe0_with_vibrations": 6.982}, "cations": {"B": {"anions_around": 3.04, "median_bond_angstrom": 1.376}, "Ga": {"anions_around": 4.28, "median_bond_angstrom": 1.877}}, "largest_force_left_ev_angstrom": 0.044, "structure_from_learned_potential": {"lattice_angstrom": [[11.96, 0.0, 0.0], [0.0, 11.96, 0.0], [0.0, 0.0, 11.96]], "sites_fractional": [["Ga", 0.9904, 0.7793, 0.1067], ["O", 0.1493, 0.4305, 0.5121], ["O", 0.8064, 0.117, 0.0459], ["O", 0.8575, 0.4556, 0.2939], ["O", 0.1832, 0.7277, 0.5668], ["O", 0.508, 0.3901, 0.4941], ["O", 0.616, 0.6981, 0.6119], ["Ga", 0.4341, 0.4309, 0.0485], ["O", 0.7026, 0.8731, 0.0043], ["O", 0.9504, 0.4756, 0.535], ["O", 0.8957, 0.9649, 0.8652], ["O", 0.5329, 0.9393, 0.4402], ["O", 0.0797, 0.4982, 0.6865], ["O", 0.8851, 0.6967, 0.3724], ["B", 0.9864, 0.9159, 0.9163], ["O", 0.0769, 0.6945, 0.0193], ["Ga", 0.7852, 0.7089, 0.2512], ["B", 0.5042, 0.0943, 0.1433], ["Ga", 0.1619, 0.7467, 0.8985], ["Ga", 0.7493, 0.7568, 0.6536], ["O", 0.7046, 0.5375, 0.5273], ["Ga", 0.3733, 0.3481, 0.808], ["Ga", 0.1564, 0.4608, 0.3654], ["B", 0.8609, 0.9227, 0.7601], ["Ga", 0.155, 0.3212, 0.8812], ["Ga", 0.1856, 0.4714, 0.1325], ["B", 0.1298, 0.8292, 0.5569], ["O", 0.1217, 0.1453, 0.4561], ["O", 0.8336, 0.6303, 0.6895], ["B", 0.862, 0.5663, 0.7787], ["B", 0.1805, 0.5298, 0.7551], ["B", 0.3514, 0.6359, 0.9911], ["O", 0.7566, 0.3126, 0.5512], ["O", 0.8477, 0.4469, 0.7516], ["Ga", 0.6501, 0.3227, 0.4475], ["Ga", 0.9066, 0.9298, 0.5279], ["B", 0.608, 0.821, 0.0341], ["O", 0.2463, 0.791, 0.7443], ["O", 0.1822, 0.2117, 0.6343], ["O", 0.2406, 0.8727, 0.1585], ["Ga", 0.5748, 0.0649, 0.3696], ["O", 0.6546, 0.772, 0.3008], ["B", 0.1841, 0.8221, 0.2377], ["O", 0.6998, 0.5709, 0.262], ["Ga", 0.805, 0.4449, 0.6014], ["O", 0.0644, 0.8239, 0.2379], ["B", 0.2292, 0.906, 0.7098], ["O", 0.893, 0.5966, 0.8808], ["O", 0.5352, 0.5313, 0.112], ["O", 0.1985, 0.3414, 0.0407], ["Ga", 0.6636, 0.8686, 0.4214], ["B", 0.8417, 0.1828, 0.1417], ["O", 0.9312, 0.9436, 0.6746], ["B", 0.2783, 0.2712, 0.0907], ["B", 0.319, 0.0692, 0.0879], ["O", 0.781, 0.8403, 0.5192], ["O", 0.1016, 0.3666, 0.2587], ["O", 0.9664, 0.9147, 0.0326], ["O", 0.8613, 0.7111, 0.1267], ["Ga", 0.9201, 0.3324, 0.8302], ["O", 0.2773, 0.9914, 0.7571], ["O", 0.2982, 0.7377, 0.9771], ["B", 0.0176, 0.123, 0.5003], ["Ga", 0.4353, 0.2511, 0.5249], ["O", 0.2818, 0.2261, 0.8567], ["O", 0.0764, 0.8713, 0.8667], ["O", 0.472, 0.3865, 0.9112], ["O", 0.2189, 0.7573, 0.3276], ["B", 0.764, 0.1627, 0.9399], ["B", 0.4969, 0.4257, 0.6037], ["O", 0.236, 0.4277, 0.7984], ["O", 0.0342, 0.505, 0.1076], ["O", 0.82, 0.9405, 0.2109], ["O", 0.6162, 0.7056, 0.067], ["O", 0.3089, 0.1936, 0.4803], ["Ga", 0.3726, 0.8404, 0.0853], ["O", 0.0628, 0.5851, 0.3646], ["O", 0.5817, 0.1013, 0.2233], ["B", 0.5403, 0.6236, 0.0435], ["O", 0.1639, 0.9197, 0.6147], ["Ga", 0.918, 0.5493, 0.4027], ["O", 0.3715, 0.3191, 0.1332], ["O", 0.7662, 0.8622, 0.7582], ["Ga", 0.0198, 0.5564, 0.9555], ["O", 0.5094, 0.8758, 0.0332], ["O", 0.9895, 0.1749, 0.6011], ["O", 0.313, 0.9991, 0.9981], ["Ga", 0.336, 0.0778, 0.8643], ["O", 0.6717, 0.3775, 0.3082], ["Ga", 0.8131, 0.9534, 0.0575], ["O", 0.4624, 0.6362, 0.9595], ["O", 0.4588, 0.6139, 0.3743], ["B", 0.0662, 0.4692, 0.5794], ["O", 0.4196, 0.7215, 0.1858], ["O", 0.5233, 0.1337, 0.0374], ["B", 0.2349, 0.7021, 0.6668], ["O", 0.8198, 0.2404, 0.8856], ["O", 0.5409, 0.5194, 0.6443], ["O", 0.2601, 0.5972, 0.6937], ["O", 0.8246, 0.1379, 0.2443], ["O", 0.7308, 0.0135, 0.3708], ["O", 0.0239, 0.4001, 0.9169], ["O", 0.3061, 0.5404, 0.0373], ["O", 0.9487, 0.0501, 0.4498], ["B", 0.6204, 0.5879, 0.5896], ["B", 0.736, 0.4652, 0.2859], ["O", 0.6688, 0.1176, 0.9021], ["Ga", 0.0436, 0.7367, 0.3657], ["B", 0.7927, 0.0297, 0.2746], ["O", 0.4839, 0.1014, 0.8438], ["B", 0.205, 0.1847, 0.5239], ["O", 0.2581, 0.5215, 0.2642], ["O", 0.8876, 0.2826, 0.1206], ["O", 0.0381, 0.8334, 0.487], ["Ga", 0.9663, 0.3898, 0.1899], ["O", 0.5603, 0.191, 0.4573], ["O", 0.1366, 0.5981, 0.8487], ["Ga", 0.5536, 0.6517, 0.2627], ["Ga", 0.3352, 0.6558, 0.2993], ["B", 0.073, 0.2105, 0.6696], ["O", 0.0469, 0.25, 0.7747], ["O", 0.2507, 0.1609, 0.0906], ["B", 0.5566, 0.1149, 0.9286], ["O", 0.4361, 0.3432, 0.6631], ["O", 0.3986, 0.0515, 0.1693]]}, "structure_after_r2scan": {"lattice_angstrom": [[11.864, 0.005, 0.174], [0.005, 11.767, 0.038], [0.174, 0.038, 12.065]], "sites_fractional": [["Ga", 0.992, 0.7804, 0.1074], ["O", 0.1633, 0.4302, 0.5086], ["O", 0.8064, 0.1216, 0.0501], ["O", 0.854, 0.463, 0.3012], ["O", 0.1751, 0.729, 0.5664], ["O", 0.5239, 0.3962, 0.4935], ["O", 0.6434, 0.6844, 0.5824], ["Ga", 0.4339, 0.4257, 0.0452], ["O", 0.7089, 0.8699, 0.0136], ["O", 0.9616, 0.4503, 0.535], ["O", 0.8914, 0.9627, 0.8702], ["O", 0.526, 0.9338, 0.4438], ["O", 0.0852, 0.4884, 0.6845], ["O", 0.8745, 0.7034, 0.3799], ["B", 0.9868, 0.9183, 0.917], ["O", 0.0742, 0.698, 0.0114], ["Ga", 0.7843, 0.7102, 0.2553], ["B", 0.4975, 0.0887, 0.14], ["Ga", 0.1652, 0.7486, 0.8921], ["Ga", 0.7566, 0.7582, 0.653], ["O", 0.7509, 0.5207, 0.5148], ["Ga", 0.3792, 0.3476, 0.8052], ["Ga", 0.1467, 0.4631, 0.3642], ["B", 0.8579, 0.9218, 0.766], ["Ga", 0.1585, 0.3196, 0.8834], ["Ga", 0.1816, 0.4732, 0.1309], ["B", 0.1263, 0.8344, 0.5555], ["O", 0.1113, 0.1723, 0.4575], ["O", 0.8411, 0.6308, 0.6876], ["B", 0.863, 0.5603, 0.7731], ["B", 0.1829, 0.5278, 0.7508], ["B", 0.3544, 0.6361, 0.988], ["O", 0.7524, 0.2842, 0.5444], ["O", 0.8509, 0.4374, 0.7461], ["Ga", 0.6553, 0.3068, 0.436], ["Ga", 0.906, 0.9425, 0.5346], ["B", 0.6102, 0.8207, 0.0407], ["O", 0.2448, 0.7927, 0.7379], ["O", 0.1807, 0.2161, 0.6361], ["O", 0.234, 0.8691, 0.1556], ["Ga", 0.5623, 0.0584, 0.3645], ["O", 0.6527, 0.7793, 0.3031], ["B", 0.1778, 0.8219, 0.2391], ["O", 0.6934, 0.5732, 0.2646], ["Ga", 0.8234, 0.4017, 0.6001], ["O", 0.0576, 0.822, 0.24], ["B", 0.2287, 0.9098, 0.7046], ["O", 0.8877, 0.5848, 0.8772], ["O", 0.535, 0.5226, 0.1091], ["O", 0.1968, 0.3412, 0.0398], ["Ga", 0.6633, 0.8698, 0.4276], ["B", 0.838, 0.1914, 0.1434], ["O", 0.9299, 0.9459, 0.6803], ["B", 0.2736, 0.2683, 0.09], ["B", 0.3126, 0.0644, 0.0856], ["O", 0.7793, 0.8549, 0.5262], ["O", 0.0955, 0.3696, 0.2564], ["O", 0.9693, 0.919, 0.0334], ["O", 0.8629, 0.7093, 0.1307], ["Ga", 0.9214, 0.3317, 0.8396], ["O", 0.2769, 0.9951, 0.7527], ["O", 0.3005, 0.7388, 0.9708], ["B", 0.0094, 0.1431, 0.5068], ["Ga", 0.431, 0.2664, 0.5168], ["O", 0.2872, 0.224, 0.8559], ["O", 0.0782, 0.8765, 0.8644], ["O", 0.4751, 0.3859, 0.9075], ["O", 0.212, 0.7609, 0.3307], ["B", 0.762, 0.1621, 0.9452], ["B", 0.5252, 0.4202, 0.6053], ["O", 0.2408, 0.4275, 0.7977], ["O", 0.0307, 0.5109, 0.1059], ["O", 0.8223, 0.945, 0.2155], ["O", 0.615, 0.7036, 0.0767], ["O", 0.3013, 0.2175, 0.4732], ["Ga", 0.3701, 0.8411, 0.0819], ["O", 0.0473, 0.5845, 0.3816], ["O", 0.5747, 0.0929, 0.2186], ["B", 0.5414, 0.6195, 0.0471], ["O", 0.1643, 0.9254, 0.6112], ["Ga", 0.8959, 0.5522, 0.4261], ["O", 0.3673, 0.3142, 0.132], ["O", 0.7633, 0.858, 0.7641], ["Ga", 0.017, 0.5589, 0.9526], ["O", 0.512, 0.8778, 0.0354], ["O", 0.9839, 0.1887, 0.612], ["O", 0.3116, 0.994, 0.9959], ["Ga", 0.339, 0.0732, 0.8622], ["O", 0.6722, 0.373, 0.3023], ["Ga", 0.8152, 0.9564, 0.0641], ["O", 0.4683, 0.6381, 0.9617], ["O", 0.4526, 0.6165, 0.373], ["B", 0.0753, 0.4588, 0.5779], ["O", 0.4158, 0.7235, 0.1851], ["O", 0.516, 0.1323, 0.0353], ["B", 0.2311, 0.7029, 0.6617], ["O", 0.8093, 0.2463, 0.8887], ["O", 0.5952, 0.4987, 0.6446], ["O", 0.2624, 0.597, 0.6863], ["O", 0.819, 0.1461, 0.2459], ["O", 0.7232, 0.0189, 0.3714], ["O", 0.0259, 0.4004, 0.9198], ["O", 0.3065, 0.5397, 0.0342], ["O", 0.9405, 0.069, 0.4588], ["B", 0.6622, 0.5728, 0.5769], ["B", 0.7336, 0.467, 0.287], ["O", 0.6718, 0.1058, 0.9094], ["Ga", 0.0337, 0.7379, 0.371], ["B", 0.7891, 0.0354, 0.2769], ["O", 0.4892, 0.0919, 0.8437], ["B", 0.1983, 0.2047, 0.5223], ["O", 0.2476, 0.5283, 0.2607], ["O", 0.8817, 0.2934, 0.1208], ["O", 0.0347, 0.8426, 0.4877], ["Ga", 0.9595, 0.3995, 0.1942], ["O", 0.5477, 0.1901, 0.4454], ["O", 0.1349, 0.5995, 0.8412], ["Ga", 0.5502, 0.662, 0.2637], ["Ga", 0.3292, 0.6576, 0.2995], ["B", 0.0724, 0.2132, 0.6784], ["O", 0.0488, 0.2418, 0.7866], ["O", 0.2431, 0.1566, 0.0887], ["B", 0.5569, 0.1072, 0.9297], ["O", 0.4509, 0.3449, 0.6623], ["O", 0.3904, 0.0452, 0.1668]]}, "run_times": ["r²SCAN and HSE06 on the channel's crystal in our DFT code (4 atoms): 11 s on 16 vCPUs (Intel Xeon).", "melt, quench and vibrations of the glass with PET-MAD, 6 runs (125 atoms): 2,624 to 2,868 s each on 4 vCPUs (AMD EPYC).", "r²SCAN relaxation of the glass in our DFT code, 6 runs (125 atoms): 252 to 735 s each on 16 vCPUs (AMD EPYC).", "levels of the glass in our DFT code, once with HSE06 and twice with dielectric-dependent PBE0, 6 runs (125 atoms): 274 to 539 s each on 16 vCPUs (AMD EPYC, Intel Xeon).", "melt and quench of the insulator on the channel with PET-MAD, 10 runs (312 atoms): 1,412 to 2,368 s each on 16 vCPUs (AMD EPYC).", "r²SCAN relaxation of the stack in our DFT code, 10 runs (402 atoms): 424 to 1,030 s each on 16 vCPUs (Intel Xeon)."]}